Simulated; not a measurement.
{"formula": "AgRhF6", "space_group": "P2_1/c", "property": "lattice thermal conductivity", "of": {"temperature_K": 600}, "method": {"name": "the phonons' Boltzmann equation by relaxation times, with three-phonon and isotope scattering but none by spins, and wave-like tunnelling between branches, on forces from r²SCAN", "program": "The DFT code and phono3py 4.13, with our own scripts for the force constants", "known_error": "In our tests near 300 K, some in PBEsol, crystals that were too anharmonic for this method or had imaginary modes came out at 0.3 to 4 times the measured value."}, "notes": ["The crystal is taken as perfectly ordered, and any mixing of its elements on one kind of site, as in a solid solution, would usually lower the conductivity, and greatly if their masses differ widely.", "The forces are those of the ferromagnetic state that was calculated, at 0 K. Heat that the spins carry is left out, and so is their scattering of phonons. That scattering would lower the lattice's part, above all where the spins are disordered. In our test at 300 K, MnF₂, MnO and MnTe, and NiO and Fe₂O₃ with a U, came out at 0.7 to 1.4 times their measured conductivities, but Cr₂O₃ at 3.4 times.", "An element's sites are numbered in the order in which the structure lists them.", "Wavevectors q are in the reciprocal axes of the conventional cell.", "The remaining notes are on the crystal's structure and ground state.", "r²SCAN can choose the wrong magnetic order, or give one to a crystal that really has none."], "caution": "Some of these results are doubtful; see the notes after them.", "values": {"conductivity_W_per_m_K": null}, "structure": {"cell": {"a": 4.96, "b": 5.581, "c": 9.525, "beta": 122.36}, "sites": [["Ag", "2a", 0, 0, 0], ["Rh", "2d", 0.5, 0, 0.5], ["F", "4e", 0.1107, 0.1604, 0.4298], ["F", "4e", 0.274, 0.6981, 0.4236], ["F", "4e", 0.4373, 0.0515, 0.2895]], "relaxed_in": "r²SCAN", "starting_structure": "a calculated one from the Alexandria database"}, "ground_state": {"method": "r²SCAN", "program": "dft", "energy_above_hull_meV_per_atom": 0, "magnetic_order": "ferromagnetic"}, "notes_on_the_results": {"notes": ["The conductivity isn't settled, since the fitted force constants give imaginary phonons, among them one of 11i cm⁻¹ at q = (0, 0, 1/3) (in the Brillouin zone of P2_1/c), moving the atoms mostly along b, with 36% of its kinetic energy on F (12% on F2 and 12% on F3), 33% on Ag and 31% on Rh, so the crystal may be unstable at 0 K in this method, though the error from the fit or the k-points can be as large in a soft mode.", "With the imaginary modes simply left out, phono3py gives 1.6 W/(m K) at 600 K, as a mean over directions, with principal values from 0.91 to 2.1. That is by relaxation times and tunnelling, and without four-phonon scattering. It may be far off, and counts as no value. In our test in DFT, five real crystals with modes of up to 110i cm⁻¹ came out at 0.3 to 1.9 times their measured conductivities.", "A separate calculation of its harmonic spectrum, by frozen waves, found no imaginary mode at its own wavevectors.", "The remaining notes are on the crystal's structure and ground state.", "Without a U, the gap in r²SCAN of a compound with moments on an open d shell can be several times too narrow.", "The ground state leaves out spin–orbit coupling, which is strong on Rh, and can change or remove the moments, and with them the order and any gap."]}, "run_times": {"this_property": ["Drawing of randomly displaced supercells: 2 s on 4 vCPUs (AMD EPYC).", "r²SCAN single point, 90 runs (spin-polarised): from 64 s (48 atoms, 36 k-points) to 11 min (80 atoms, 48 k-points) on 16 vCPUs, summing to 5.4 h.", "phono3py, harmonic phonons, after a fit of force constants to given forces (16 atoms, 495 q-points): 79 s on 16 vCPUs (Intel Xeon).", "phono3py, phonon Boltzmann transport by relaxation times with three-phonon scattering, after a fit of force constants to given forces (16 atoms, 495 q-points): 4.1 min on 16 vCPUs (Intel Xeon).", "Together these used 87 vCPU-hours."]}}